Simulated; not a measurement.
{"subject": "Segregation of O as an interstitial to the (011) twin boundary of NiSi (MnP type)", "series": ["Guests as interstitials at the (011) twin boundary of NiSi (MnP type), in which the guest changes", "O as an interstitial at the grain boundaries of NiSi (MnP type), in which the boundary changes"], "method": "Plane-wave PAW r²SCAN, at a cutoff of 540 eV, with no spin–orbit coupling, zero-point energy or entropy. The periodic cell has 160 sites and one guest for every 0.66 nm² of the boundary, 8.3 Å from its images. Its size is fixed, and its second boundary, whose atoms are held, is 14.4 Å away. The learned potential PET-MAD proposed forms at the boundary from 59 starts. r²SCAN relaxed 7 of those forms, mostly the likeliest to be lowest. The perfect crystal, in a cell of 96 sites, was searched likewise. The potential also started the guest on the host's sites, with that atom pushed into a hole or onto the face, and in further holes. Forms that DFT found lower from those are included. Throughout, the perfect crystal included, the guest is an added atom. It may prefer another sort of site, which isn't compared here. A guest beside a vacancy wasn't tried, and a large one may lie lower there. Relaxations ran to 0.015 eV/Å, looser than the program's default, on 6 k-points with a Gaussian smearing of 0.25 eV. Each energy is a single point on 31 k-points, at a smearing of 0.15 eV, with a search for lower electronic states, extrapolated to no smearing. In those the program solves a few k-points and interpolates to the rest, which isn't its default, and the search's trials take a coarser mesh. The other cells' meshes are about as dense. The other methods are such single points on r²SCAN's lowest structures, scaled to their own volume of NiSi: PBEsol (510 eV, lengths × 0.9978) and RPBE (510 eV, lengths × 1.0162). Neighbours are an element's atoms up to 1.25 times as far as its nearest. A segregation energy is a form's energy less that of the guest's lowest form in the perfect crystal, so a negative one means that the boundary binds it. Whether the guest would dissolve or precipitate isn't tested.", "known_errors": "In our tests on 6 cases in conducting compounds, twice the area moved the lowest segregation energy by 0.03 eV on average (3% of the mean size, and at most 0.05 eV), and the change in the work of separation by 0.02 eV on average (2% of the mean size, and at most 0.03 eV). Harder searches on other potentials found a form over 0.05 eV lower, in the bulk or at the boundary, in 1 of 20 random cases, and on the faces in 1 of 20. The wider cells were of NiAl, RuAl and TiN, the searches were in those, ZrN and TaN, and neither had a silicide or an antisite. An added guest in a conducting compound has many forms. ", "lab_check": "Too few measurements could be compared to pass or fail our segregation energies in conducting compounds. Against the only one, a loosely measured free energy in NiAl, r²SCAN bound the guest too strongly, by 438% of the measured size.", "clean_boundary": {"method": "r²SCAN", "crystal": "MnP type", "disorientation_deg": 62.13, "energy_J_m2": 0.279, "excess_volume_A": 0.04, "work_of_separation_J_m2": 3.16, "roomiest_hole_radius_A": 1.95, "roomiest_hole_radius_in_the_bulk_A": 1.93, "repeat_in_coincidence_cells": 1, "found_by": "A search of 854 trials on interatomic potentials, ranked by the learned PET-MAD, varied the grains' slide, the boundary's number of atoms and its repeat, at the crystal's composition. r²SCAN relaxed the lowest candidates, and this is the lowest of those that ended soundly, or the simplest that ties with it."}, "in_the_perfect_crystal": [{"form": "near a site of Ni, whose atom it has pushed into a hole", "r²SCAN": {"site_without_the_guest": {"neighbours": "6 Si at a mean 2.34 Å and 4 Ni at a mean 2.67 Å", "Voronoi_volume_A3": 11.5}, "guest_to_the_pushed_atom_A": 2.85, "guest_off_that_site_A": 1.17, "guest_to_neighbours_A": {"Si": [1.73, 1.8, 1.8]}, "guest_Voronoi_volume_A3": 10.6, "largest_move_of_the_host_but_for_the_pushed_atom_A": 0.34, "guest_Bader_charge_e": -1.77}}, {"form": "interstitial", "r²SCAN": {"nearest_site_of_the_clean_cell_A": 1.24, "guest_to_neighbours_A": {"Si": [1.64], "Ni": [1.94, 2.02, 2.02]}, "guest_Voronoi_volume_A3": 9.5, "largest_move_of_the_host_A": 0.41, "guest_Bader_charge_e": -1.47, "above_the_lowest_eV": 0.08}}], "at_the_boundary": [{"form": "near a site of Ni, whose atom it has pushed into a hole, 3.4 Å from the plane", "such_places_per_nm2": 12.05, "r²SCAN": {"site_without_the_guest": {"neighbours": "6 Si at a mean 2.33 Å and 5 Ni at a mean 2.80 Å", "Voronoi_volume_A3": 11.6}, "guest_to_the_pushed_atom_A": 2.94, "guest_off_that_site_A": 1.17, "guest_to_neighbours_A": {"Si": [1.73, 1.78, 1.82]}, "guest_Voronoi_volume_A3": 10.6, "largest_move_of_the_host_but_for_the_pushed_atom_A": 0.34, "guest_Bader_charge_e": -1.77, "segregation_energy_eV": -0.48}}, {"form": "interstitial, 1.0 Å from the plane", "such_places_per_nm2": 12.05, "r²SCAN": {"nearest_site_of_the_clean_cell_A": 1.26, "guest_to_neighbours_A": {"Si": [1.64], "Ni": [1.96, 1.97, 1.98]}, "guest_Voronoi_volume_A3": 9.8, "largest_move_of_the_host_A": 0.42, "guest_Bader_charge_e": -1.43, "segregation_energy_eV": -0.36}}, {"form": "interstitial, 1.8 Å from the plane", "such_places_per_nm2": 12.05, "r²SCAN": {"nearest_site_of_the_clean_cell_A": 1.25, "guest_to_neighbours_A": {"Si": [1.65, 1.72], "Ni": [1.87]}, "guest_Voronoi_volume_A3": 10.3, "largest_move_of_the_host_A": 0.58, "guest_Bader_charge_e": -1.64, "segregation_energy_eV": -0.36}}, {"form": "interstitial, 1.8 Å from the plane", "such_places_per_nm2": 12.05, "r²SCAN": {"nearest_site_of_the_clean_cell_A": 1.38, "guest_to_neighbours_A": {"Si": [1.68, 1.87], "Ni": [2.01, 2.05, 2.34]}, "guest_Voronoi_volume_A3": 9.5, "largest_move_of_the_host_A": 0.48, "guest_Bader_charge_e": -1.6, "segregation_energy_eV": -0.23}}, {"form": "interstitial, 3.5 Å from the plane", "such_places_per_nm2": 12.05, "r²SCAN": {"nearest_site_of_the_clean_cell_A": 1.31, "guest_to_neighbours_A": {"Si": [1.74, 1.77, 1.89], "Ni": [1.99]}, "guest_Voronoi_volume_A3": 9.4, "largest_move_of_the_host_A": 0.72, "guest_Bader_charge_e": -1.73, "segregation_energy_eV": -0.17}}, {"form": "interstitial, 1.1 Å from the plane", "such_places_per_nm2": 12.05, "r²SCAN": {"nearest_site_of_the_clean_cell_A": 1.21, "guest_to_neighbours_A": {"Si": [1.64, 1.7], "Ni": [1.87]}, "guest_Voronoi_volume_A3": 10.4, "largest_move_of_the_host_A": 0.57, "guest_Bader_charge_e": -1.66, "segregation_energy_eV": -0.02}}], "lowest_form": {"segregation_energy_eV": {"r²SCAN": -0.48, "PBEsol": -0.46, "RPBE": -0.43}, "agreement": "The methods agree on the sign. In r²SCAN, PBEsol and RPBE the boundary binds the guest. They span 0.05 eV, or 10% of the largest."}, "cohesion": {"method": "The cell is parted at the weakest cut that was found for the clean boundary (others may be as weak) by 13 Å of vacuum, with a dipole correction, and relaxed. The change in the work of separation is the guest's energy on the faces less that in its lowest form at the boundary (Rice and Wang's measure), so a positive one strengthens it and a negative one embrittles it. This is ideal brittle parting, with no plasticity, and it matters only as far as the guest gathers there. r²SCAN relaxed 5 of the potential's forms on the faces.", "lab_check": "Too few measurements could be compared to pass or fail our changes to cohesion in conducting compounds. r²SCAN had the right sign for 0 of 2 guests that mechanical tests find to strengthen NiAl's boundaries, or for 2 of 2 with the guest left where the cut finds it. No other compound was checked.", "with_the_guest_in_its_lowest_form_on_or_just_under_either_face": {"form": "added, 1.4 Å beyond the outermost plane of a face that ends in Si", "r²SCAN": {"guest_to_neighbours_A": {"Si": [1.71, 1.72]}, "largest_move_of_the_host_A": 0.94, "guest_Bader_charge_e": -1.62, "change_in_work_function_eV": 0.13, "segregation_energy_eV": -2.88}, "change_in_work_of_separation_eV_per_guest": {"r²SCAN": -2.4, "PBEsol": -2.34, "RPBE": -2.41}, "at_this_coverage": {"r²SCAN": {"J_m2": -0.58, "percent_of_the_clean_work": -18.3}}, "agreement": "The methods agree on the sign. In r²SCAN, PBEsol and RPBE it lowers the work of separation of the boundary. They span 0.07 eV, or 3% of the largest."}, "with_the_guest_left_where_that_cut_finds_it": "That cut misses the guest, which stays 4.2 Å under a face."}, "structure": {"about": "The lowest form at the boundary, relaxed in r²SCAN, in Å, from the guest outwards. The boundary is normal to z.", "cell": [[5.111, 6.496, 0.0], [-5.111, 6.496, 0.0], [0.0, 0.0, 28.746]], "atoms": "O 0.00 0.00 0.00; Si -1.21 1.10 -0.55; Si 0.93 -0.73 -1.33; Si 0.96 0.75 1.35; Ni 2.62 -0.48 0.37; Ni -2.72 -0.47 0.33; Ni 0.02 1.17 -2.61; Ni 0.01 2.86 0.31; Si 1.32 -2.18 1.44; Ni -1.23 -2.25 1.44; Si -1.67 -2.47 -0.65; Si -1.68 -0.54 2.59; Si 1.61 2.49 -1.42; Ni 2.56 2.17 0.65; Ni 2.57 0.54 -2.21; Ni -2.54 0.52 -2.25; Ni -0.01 -2.65 -2.19; Ni 0.05 0.60 3.39; Si -0.89 -0.80 -3.30; Ni -2.51 2.36 0.83; Si -0.84 2.49 2.44; Ni 0.09 -3.79 0.22; Ni 0.00 -2.04 3.57; Ni 2.52 -2.14 -2.56; Ni -2.63 -2.12 -2.64; Si 3.44 -0.73 2.48; Si 4.20 0.83 -0.46; Ni -0.06 3.78 -2.24; Si -1.63 4.14 -0.47; Si -1.66 2.44 -3.37; Si -4.14 0.93 1.45; Si -4.21 -0.79 -1.40; Ni -2.55 1.24 3.54; Si 1.65 -4.00 -1.39; Ni 2.60 1.17 3.57; Si 1.54 4.13 1.48; Si 1.64 0.83 -4.29; Si 1.68 -0.77 4.36; Si -0.89 -4.10 2.54; Ni 2.55 -2.73 3.32; Si 0.90 -2.42 -4.29; Ni -2.57 -2.72 3.49; Si 0.88 2.51 4.39; Si 4.19 -0.80 -3.31; Ni 0.03 -0.53 -5.40; Si -1.62 -4.06 -3.32; Ni -0.05 2.12 -5.10; Ni -0.06 5.49 0.73; Si -0.94 0.96 5.39; Ni 0.01 4.42 3.40; Si -3.49 0.82 -4.31; Si -3.43 -0.74 4.40; Ni -2.52 -1.12 -5.07; Ni 2.59 -1.12 -5.06; Ni 0.04 -5.36 -2.53; Si 0.88 4.07 -4.32; Si 0.89 -3.97 4.41; Si -1.57 -2.27 5.43; Ni 0.08 -0.98 6.14; Si -1.66 0.76 -6.20; Ni 2.52 2.72 -5.39; Ni -2.61 2.72 -5.42; Ni -0.05 -4.37 -5.08; Si -0.91 -2.48 -6.19; Ni 0.02 -5.97 3.45; Si 4.15 0.97 5.42; Si -1.55 4.18 5.32; Ni 2.60 -0.42 6.47; Ni -2.50 -0.40 6.51; Ni 2.50 2.30 6.12; Ni -2.59 2.28 6.12; Ni -0.03 2.84 6.50; Si 3.45 0.77 -6.20; Si 1.62 -0.88 -7.14; Si 0.95 0.91 7.26; Si -0.92 4.01 -6.21; Ni -0.02 -3.66 6.52; Si 0.94 2.37 -7.16; Si 1.66 -2.35 7.26; Ni -0.04 0.44 -7.91; Si -3.49 -0.88 -7.14; Ni 0.02 5.96 -5.41; Ni 0.05 5.53 6.12; Si -0.90 -0.74 8.22; Si 0.92 -4.13 -7.16; Si -4.17 0.91 7.28; Si 1.63 4.17 7.27; Ni 0.06 -2.26 -8.30; Ni 2.49 0.99 -8.30; Si -1.64 2.51 8.22; Ni -2.62 0.99 -8.30; Ni -2.52 -2.80 -7.91; Ni 2.59 -2.80 -7.92; Si -1.57 -0.93 -9.02; Si 4.20 -0.73 8.21; Si -1.64 -3.98 8.22; Ni 0.06 4.24 -8.31; Si -0.99 2.32 -9.02; Ni 2.52 0.57 9.01; Ni -2.58 0.56 9.02; Ni 0.05 -2.68 9.01; Ni -0.03 1.15 9.34; Si 3.54 -0.93 -9.02; Ni 0.04 3.82 9.01; Ni -2.51 -2.09 9.36; Ni 2.60 -2.10 9.35; Ni -0.04 -6.06 -7.92; Si -0.99 -4.18 -9.02; Si 0.88 0.79 -10.03; Si 0.92 -0.80 10.12; Si 1.68 -2.46 -10.03; Si 1.64 2.45 10.12; Ni -0.04 -5.34 9.35; Si -4.24 0.79 -10.03; Si 1.68 4.04 -10.03; Si -4.20 -0.79 10.12; Si 1.65 -4.04 10.12; Ni 0.00 -1.13 -10.98; Si -1.63 0.83 11.09; Ni 2.55 -0.49 -10.98; Ni -2.56 -0.49 -10.98; Ni 0.00 2.76 -10.98; Si -0.91 -2.42 11.09; Ni 2.55 2.11 -10.98; Ni -2.56 2.11 -10.98; Ni 0.00 -3.74 -10.98; Si 3.47 0.83 11.09; Si -0.91 4.08 11.09; Si -0.88 0.79 -11.93; Ni 0.04 2.13 11.86; Ni 2.52 -1.12 11.86; Ni -2.59 -1.12 11.86; Ni -0.03 -0.53 12.19; Ni 0.00 5.36 -10.98; Si -1.68 -2.46 -11.93; Ni 0.04 -4.37 11.85; Si 4.23 0.79 -11.93; Si -1.68 4.04 -11.93; Ni -2.52 2.72 12.20; Ni 2.60 2.72 12.19; Si 1.57 -0.93 -12.94; Si 1.65 0.77 12.99; Si 0.99 2.32 -12.94; Si 0.91 -2.48 12.99; Si -3.54 -0.93 -12.94; Si -3.46 0.77 12.99; Ni -0.03 5.96 12.20; Si 0.91 4.01 12.99; Si 0.99 -4.18 -12.94; Ni -0.06 -2.26 -13.66; Ni -2.50 0.99 -13.66; Ni 2.62 0.99 -13.66; Ni 0.04 0.44 -14.04; Si -1.62 -0.88 13.93; Si -0.93 2.37 13.93; Ni -0.06 4.24 -13.66; Si 3.49 -0.88 13.94; Ni 2.52 -2.81 -14.04; Ni -2.59 -2.81 -14.04; Si -0.93 -4.13 13.93; Ni 0.04 -6.05 -14.04"}, "run_times": ["relaxations with the learned potential PET-MAD, which propose the guest's sites, 4 runs (96 to 160 atoms): 322 to 480 s each on 16 vCPUs (AMD EPYC).", "r²SCAN relaxation, 27 runs (96 to 161 atoms): 143 to 773 s each on 8 vCPUs (AMD EPYC, Intel Xeon).", "r²SCAN single point, with a search for lower electronic states, in the DFT code, 3 runs (96 to 97 atoms): 535 to 749 s each on 8 vCPUs (AMD EPYC, AMD EPYC 9755).", "PBEsol stresses of the perfect crystal, for its lattice, in the DFT code (8 atoms): 54 s on 16 vCPUs (AMD EPYC).", "PBEsol single point, with a search for lower electronic states, in the DFT code, 2 runs (96 to 97 atoms): 298 to 319 s each on 8 vCPUs (AMD EPYC).", "RPBE stresses of the perfect crystal, for its lattice, in the DFT code (8 atoms): 49 s on 16 vCPUs (AMD EPYC).", "RPBE single point, with a search for lower electronic states, in the DFT code, 2 runs (96 to 97 atoms): 357 to 375 s each on 8 vCPUs (AMD EPYC).", "r²SCAN single point, with a search for lower electronic states, in the DFT code, 8 runs (160 to 161 atoms): 48 to 104 s each on one H100.", "r²SCAN single point, with a search for lower electronic states, in the DFT code, 3 runs (161 atoms): 46 to 62 s each on one H200.", "PBEsol single point, with a search for lower electronic states, in the DFT code, 5 runs (160 to 161 atoms): 27 to 43 s each on one H100.", "RPBE single point, with a search for lower electronic states, in the DFT code, 3 runs (161 atoms): 27 to 61 s each on one H100.", "RPBE single point, with a search for lower electronic states, in the DFT code, 2 runs (160 atoms): 33 to 40 s each on one H200.", "r²SCAN relaxation (160 atoms): 16 s on one H200.", "r²SCAN relaxation, 10 runs (160 to 161 atoms): 19 to 36 s each on one H100."]}